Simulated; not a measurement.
{"formula": "Ca13Al14", "space_group": "C2/m", "property": "surface energy and work function", "of": {"face": "(1 1 0)", "terminations": ["CaAl2, with Ca at 0.46 Å beneath it as cut", "Ca, with Ca at 0.19 Å and Ca at 1.14 Å beneath it as cut"]}, "method": {"name": "r²SCAN on a slab", "program": "dft", "known_error": "In our r²SCAN tests, work functions were 0.2 eV too low on average and up to 0.7 (37 faces of 16 crystals), and five elements' mean surface energies within 21% of measurement; compounds' are untested."}, "notes": ["The surface stress is rough: in our test on one face of a metal, it went from 0.8 to 1.9 N/m with the mesh and the thickness.", "The cut breaks 23.4 Ca–Al (3.13 to 3.82 Å), 12.9 Ca–Ca (3.54 to 3.97 Å) and 2.3 Al–Al (2.68 Å) bonds per nm², for the two new faces together.", "The slab's two sides differ, so its energy and stress are their means, and any pair of numbers is in the order of the terminations.", "The slab is bare and stoichiometric. A learned potential (PET-OMat) chose its cut and starting positions, from which r²SCAN relaxed it, with its middle held. A reconstruction may have been missed, and no other thickness was tried."], "values": {"mean_surface_energy_J_per_m2": 0.82, "work_function_eV": [3.16, 2.47], "mean_tensile_surface_stress_averaged_over_directions_N_per_m": 1.1, "outer_atoms_move_out_from_slab_middle_A": [{"Al": 0.15, "Ca": 0.15}, {"Ca": -0.28}]}, "structure": {"cell": {"a": 15.452, "b": 9.81, "c": 9.684, "beta": 108.31}, "sites": [["Ca", "2a", 0, 0, 0], ["Ca", "4i", 0.1957, 0, 0.5844], ["Ca", "4i", 0.4963, 0, 0.297], ["Ca", "8j", 0.1381, 0.2182, 0.2736], ["Ca", "8j", 0.1462, 0.2026, 0.8664], ["Al", "4g", 0, 0.3549, 0], ["Al", "4h", 0, 0.2254, 0.5], ["Al", "4i", 0.0018, 0, 0.6568], ["Al", "4i", 0.2598, 0, 0.1566], ["Al", "4i", 0.3406, 0, 0.9327], ["Al", "8j", 0.1579, 0.3657, 0.5832]], "relaxed_in": "r²SCAN", "starting_structure": "a calculated one from the Materials Project", "slab": {"atoms": 54, "thickness_A": 16.3, "surface_cell": {"a": 9.15, "b": 9.68, "gamma": 105.4}}}, "ground_state": {"method": "r²SCAN", "program": "dft", "energy_above_hull_meV_per_atom": 2, "magnetic_order": "none"}, "notes_on_the_results": {"notes": ["Another cut of this face gives 0.82 J/m²."]}, "run_times": {"this_property": ["The learned potential PET-OMat, first guess at the structure, which DFT may not use (27 atoms): 9 s on 4 vCPUs (Intel Xeon).", "The learned potential PET-OMat, screening and relaxations of candidate slabs, 3 runs (at most 112 atoms): from 2.0 min (1 face) to 6.8 min (12 faces) on 16 vCPUs, summing to 11 min.", "r²SCAN relaxation in a fixed cell (81 atoms, 12 k-points, cell with vacuum, 5 steps): 6 s on one H100 GPU.", "r²SCAN relaxation in a fixed cell, 4 runs (cell with vacuum, 5 steps): from 42 s (54 atoms, 16 k-points) to 4.8 min (108 atoms, 8 k-points) on 16 vCPUs, summing to 11 min.", "r²SCAN single point, 9 runs: from 38 s (54 atoms, 36 k-points, cell with vacuum) to 5.9 min (108 atoms, 24 k-points, cell with vacuum) on 16 vCPUs, summing to 17 min.", "r²SCAN single point (27 atoms, 288 k-points): 73 s on 4 vCPUs (AMD EPYC 9R45).", "Together these used 10 vCPU-hours and 6 s of an H100.", "These runs were for 5 cuts of its faces together."]}}